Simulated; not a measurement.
{"formula": "Mn2Pd9Au", "space_group": "P4/mmm", "property": "magnetic ground state among collinear orders", "method": {"name": "r²SCAN", "program": "dft", "known_error": "On metals of V to Ni other than oxides and halides in our tests, it told rightly whether a magnet has a net moment or is an antiferromagnet in 82 of 96, made strong magnets' net moments 14% too large on average, and gave moments to 13 of 22 that have no magnetic order. Its competing phases and elements may have used any of our builds. Put on one zero, their energies agreed within 0.13 meV per atom in nine of ten, but about one magnetic run in fifty ended in another state."}, "notes": ["The moments are spins alone, and a site's is that within a sphere whose radius is about 0.4 of its atom's shortest bond.", "A label such as Pd2 counts that element's sites, in the structure's order.", "The values with spin–orbit coupling rest on a further run, with no atom moved and the spins started along c. All the others leave it out.", "Plain r²SCAN's moments in the antiferromagnetic metals that we tested were about right where the measured ones are large, but 1 to 2 μB too high where those are about 2 μB or less. Plain r²SCAN also gives moments, small or large, to many metals that have no magnetic order."], "caution": "Some of these results are doubtful; see the notes after them.", "structure": {"cell": {"a": 3.918, "c": 11.801}, "sites": [["Mn", "2g", 0, 0, 0.335], ["Pd", "1c", 0.5, 0.5, 0], ["Pd", "2e", 0, 0.5, 0.5], ["Pd", "2h", 0.5, 0.5, 0.3363], ["Pd", "4i", 0, 0.5, 0.1722], ["Au", "1a", 0, 0, 0]], "relaxed_in": "r²SCAN", "starting_structure": "a calculated one from the Alexandria database"}, "values": {"magnetic_order": "antiferromagnetic", "kind_of_order_is_decided_in_this_method": true, "net_moment_μB_per_formula_unit": 0.0, "site_moments_μB": {"Mn": [4.18, -4.18], "Pd2": [0.28, -0.28], "Pd3": [0.27, -0.27], "Pd4": [0.19, -0.19]}, "with_spin_orbit": {"sizes_of_spin_moments_μB": {"Mn": 4.18, "Pd": {"from": 0.0, "to": 0.27}}}, "without_it_on_the_same_k_points": {"sizes_of_spin_moments_μB": {"Mn": 4.19, "Pd": {"from": 0.0, "to": 0.28}}}, "list_of_orders": [{"order": "the ground state's order (spins opposed in none of the Mn–Mn pairs at 3.89 Å, none at 3.92 Å and all at 7.91 Å)", "energy_meV_per_magnetic_atom": -3.8}, {"order": "parallel spins", "energy_meV_per_magnetic_atom": 0}, {"order": "spins opposed in none of the Mn–Mn pairs at 3.89 Å, 1/4 at 3.92 Å and none at 7.91 Å", "energy_meV_per_magnetic_atom": 7.1}, {"order": "spins opposed in all of the Mn–Mn pairs at 3.89 Å, none at 3.92 Å and all at 7.91 Å", "energy_meV_per_magnetic_atom": 7.3}]}, "ground_state": {"method": "r²SCAN", "program": "dft", "energy_above_hull_meV_per_atom": 5}, "notes_on_the_results": {"notes": ["By their coarse meshes of k-points, the list's energies can be several meV off.", "Spins are parallel out to 7.84 Å, and opposed in all of the Mn–Mn pairs at 7.91 Å and in none at 8.76 Å. The spins form (001) layers 3.9 to 7.9 Å apart, two up and two down.", "This is the lowest state found from 14 collinear starts. The list's distances and energies, per Mn, are from rougher runs with fewer k-points, on the structure relaxed from parallel spins. With the full k-points, and relaxed only where that promised a gain, this state lies 6.0 meV per Mn below parallel spins. Relaxing this order promised next to no gain, so its structure is the one to which the parallel start relaxed. The list leaves out further states, from +27 up."]}}